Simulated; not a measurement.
{"formula": "SrCr2As2", "space_group": "I4/mmm", "property": "Bader charges", "method": {"name": "r²SCAN, with Bader's analysis of the density", "program": "our DFT code", "known_error": "In our tests on over 100 crystals, our DFT code's and VASP's mean charges of an element differed by 0.01 e in the median, and by about 0.3 e at most, in perchlorates, where our DFT code's match a calculation with all the electrons."}, "notes": ["A Bader charge is not an oxidation state: in a salt it's usually smaller, and in an alloy it also counts how the atoms share the space.", "Our own script averages the atoms' charges, and gives any maximum of the density on a bond between two like atoms of a non-metal or metalloid to those atoms.", "Electrons between the atoms, as in an electride, count as an atom's unless the density has a maximum there.", "The remaining notes are on the crystal's structure and ground state.", "r²SCAN can give a metal moments that are too large, or that the real one lacks, and can choose the wrong order.", "r²SCAN's large moments on Cr made several metals' volumes over 5% too large in our tests."], "values": {"mean_charges_e": {"Sr": 1.45, "Cr": 0.71, "As": -1.44}, "mean_basin_volumes_Å3": {"Sr": 19.4, "Cr": 13.8, "As": 28.7}}, "structure": {"cell": {"a": 4.092, "c": 12.479}, "sites": [["Sr", "2a", 0, 0, 0], ["Cr", "4d", 0, 0.5, 0.25], ["As", "4e", 0, 0, 0.3677]], "relaxed_in": "r²SCAN", "starting_structure": "a calculated one from the Materials Project"}, "ground_state": {"method": "r²SCAN", "program": "our DFT code", "energy_above_hull_meV_per_atom": 0, "magnetic_order": "antiferromagnetic"}, "run_times": {"this_property": ["Our DFT code, r²SCAN single point with Bader charges (10 atoms, 432 k-points, spin-polarised): 8 s on 16 vCPUs (AMD EPYC)."]}}